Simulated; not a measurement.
{"formula": "Cs3V4O8(TeO3)2Cl", "space_group": "Pnnm", "property": "refractive index and optical absorption", "method": {"name": "r²SCAN+U by independent particles, moved to HSE06's gap, without excitons, local fields, phonons or spin–orbit coupling", "program": "dft", "known_error": "We have no test on magnets, and in our tests on 54 other crystals with direct gaps over 1.2 eV, it missed the refractive index measured below the gap by 3% on average."}, "notes": ["In a magnet one shift for all transitions is crude, and those within an ion's own shell, which colour many such crystals, are missing. If p, d or f levels of Te form a band edge, spin–orbit coupling mixes them, which can brighten a weak or forbidden transition, though not one that parity forbids, and can shrink the spread between polarisations.", "The onsets share the error of HSE06's gap. In our tests on seven magnetic oxides of Ti or V, HSE06's gap was 0.9 to 2.2 eV wider than the measured one.", "The remaining notes are on the crystal's structure and ground state.", "r²SCAN+U can choose the wrong magnetic order, or give one to a crystal that really has none.", "A U can give moments to a compound with one d electron that really has none, as it does the metal SrVO₃, and VO₂, whose ions really pair."], "structure": {"cell": {"a": 6.825, "b": 24.385, "c": 5.47}, "sites": [["Cs", "2a", 0, 0, 0], ["Cs", "4g", 0.1762, 0.2293, 0], ["V", "4g", 0.3506, 0.8615, 0], ["V", "4g", 0.4538, 0.3833, 0], ["Te", "4g", 0.0553, 0.5843, 0], ["Cl", "2d", 0, 0.5, 0.5], ["O", "4g", 0.2818, 0.7985, 0], ["O", "4g", 0.3344, 0.5709, 0], ["O", "4g", 0.5163, 0.3195, 0], ["O", "8h", 0.0628, 0.6348, 0.2567], ["O", "8h", 0.1879, 0.8975, 0.2475]], "relaxed_in": "r²SCAN+U (U = 1 eV on V)", "starting_structure": "a measured one from the Crystallography Open Database"}, "values": {"refractive_index_at_long_wavelengths": 1.88, "electronic_permittivity": 3.52, "refractive_index_at_589_nm": 1.93, "refractive_index_at_589_nm_by_polarisation": {"along a": 1.89, "along b": 1.91, "along c": 1.98}, "birefringence_at_long_wavelengths": 0.071, "birefringence_at_589_nm": 0.087, "abbe_number": 21, "onset_of_direct_absorption_at_1_per_μm_eV": 3.41, "onset_above_band_gap_eV": 0.03, "onset_of_direct_absorption_at_10_per_μm_eV": 3.5, "direct_absorption_at_589_nm_per_μm": 0, "efficiency_of_an_ideal_solar_cell_0.5_μm_thick_by_direct_absorption_percent": 1.5}, "ground_state": {"method": "r²SCAN+U", "program": "dft", "energy_above_hull_meV_per_atom": 0, "magnetic_order": "antiferromagnetic"}, "notes_on_the_results": {"notes": ["Every transition is moved up by 1.30 eV, which makes the least direct gap 3.40 eV, as in HSE06. The band gap in HSE06 is 3.37 eV, and without phonons nothing is absorbed between the two.", "The transition across r²SCAN+U's least direct gap is forbidden or nearly so: its Kane energy 2|p|²/m is under 0.01 eV. The first transition at that point whose mean Kane energy is 1 eV or more lies 2.03 eV higher.", "Some polarisation reaches 1 per μm at 3.40 eV, and at 4.11 eV all of them do, a spread of 0.71 eV. By axis, it is first reached at 3.40 eV along a, 4.11 eV along b and 3.42 eV along c. In between, the strongest absorption falls back to 1.3 per μm, at 3.77 eV.", "Up to 10 eV, the mean ε₂, smoothed by 0.1 eV, has peaks of 1.2 at 3.6 eV, 0.50 at 4.2 eV and 4.1 at 7.3 eV."]}, "run_times": {"this_property": ["HSE06 single point with band energies (96 atoms, 4 k-points, bands at 1 k-point, spin-polarised): 3.0 min on 32 vCPUs (AMD EPYC).", "r²SCAN+U single point with independent-particle optics (96 atoms, 24 k-points, 12-point k-mesh for the optics, 836 bands, k·p interpolation between the k-points, spin-polarised): 11 min on 16 vCPUs (AMD EPYC).", "r²SCAN+U single point with independent-particle optics (96 atoms, 24 k-points, 1 k-point for the optics, 228 empty bands, spin-polarised): 26 min on 16 vCPUs (AMD EPYC).", "Together these used 12 vCPU-hours."]}}